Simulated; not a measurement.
{"formula": "Cs3Mg2PuBr9", "space_group": "P-3m1", "property": "magnetic ground state among collinear orders", "method": {"name": "r²SCAN+U (U = 1 eV on Pu)", "program": "dft", "known_error": "Our tests don't give its error for the magnetic order of a compound of Np or Pu, and it can choose the wrong order, or give one to a crystal that really has none."}, "notes": ["The moments are spins alone, and a site's is that within a sphere whose radius is about 0.4 of its atom's shortest bond.", "The values with spin–orbit coupling rest on a further run, with no atom moved and the spins started along c. All the others leave it out. A small change in an actinide's spin doesn't show that the coupling matters little.", "In our tests, r²SCAN+U put plutonium's dihalides, Pu₂Cl₅ and Pu₂Br₅ 40 to 110 meV per atom below mixtures of the metal and the trihalide. That is doubtful, since a study of the phase diagram of Pu and PuCl₃ found no lower chloride (Los Alamos report LADC-5728).", "The moments on plutonium are the spins alone, without the orbital moment, which opposes the spin and is usually as large or larger. The real moments on plutonium, and their order, may be quite different, or they may vanish. With five 5f electrons plutonium's real moment is about 1 μB at most, and with six it is zero, so a larger spin here doesn't mean a larger real moment.", "With spin–orbit coupling a gap in r²SCAN+U is usually too narrow, so it needn't be nearer the real one than the gap without."], "caution": "Some of these results are doubtful; see the notes after them.", "structure": {"cell": {"a": 7.853, "c": 9.683}, "sites": [["Cs", "1a", 0, 0, 0], ["Cs", "2d", "1/3", "2/3", 0.3278], ["Mg", "2d", "1/3", "2/3", 0.8449], ["Pu", "1b", 0, 0, 0.5], ["Br", "3e", 0.5, 0, 0], ["Br", "6i", 0.1755, 0.8245, 0.682]], "relaxed_in": "r²SCAN+U (U = 1 eV on Pu)", "starting_structure": "a calculated one from the Alexandria database"}, "values": {"magnetic_order": "ferromagnetic", "kind_of_order_is_decided_in_this_method": false, "net_moment_μB_per_formula_unit": 6.0, "magnetisation_T": 0.14, "site_moments_μB": {"Pu": 5.56}, "with_spin_orbit": {"sizes_of_spin_moments_μB": {"Pu": 5.38}, "net_spin_moment_μB_per_formula_unit": 5.87}, "without_it_on_the_same_k_points": {"sizes_of_spin_moments_μB": {"Pu": 5.56}, "net_spin_moment_μB_per_formula_unit": 6.0}, "list_of_orders": [{"order": "parallel spins", "energy_meV_per_magnetic_atom": 0}, {"order": "spins opposed in none of the Pu–Pu pairs at 7.85 Å and all at 9.68 Å", "energy_meV_per_magnetic_atom": 0.2}, {"order": "spins opposed in 2/3 of the Pu–Pu pairs at 7.85 Å and none at 9.68 Å", "energy_meV_per_magnetic_atom": 1.1}, {"order": "spins opposed in 2/3 of the Pu–Pu pairs at 7.85 Å and all at 9.68 Å", "energy_meV_per_magnetic_atom": 1.1}]}, "ground_state": {"method": "r²SCAN+U", "program": "dft", "energy_above_hull_meV_per_atom": 28}, "notes_on_the_results": {"notes": ["By their coarse meshes of k-points, the list's energies can be several meV off.", "The magnetic order is undecided, since the lowest states are too close to rank with confidence. One of them has opposed spins and no net moment, and the values are for another. The spins lie 7.9 Å or more apart and hardly couple, so they would be paramagnetic at all but the lowest temperatures.", "This is the lowest state found from four collinear starts. The list's distances and energies, per Pu, are from rougher runs with fewer k-points, on the structure relaxed from parallel spins. With the full k-points, and relaxed only where that promised a gain, the best other state lies 0.3 meV per Pu higher. The gap depends on the order: in r²SCAN+U and on the same k-points, another state, with opposed spins and no net moment, has a gap that is 0.09 eV wider.", "The electrons with a U may settle in several states, and this is the lowest that a search found in this cell. The orbitals with a U have less symmetry than the starting structure, and the atoms were free to follow. A run that starts from free atoms' orbitals, with high parallel spins, ends instead in a metal. That lies 22 meV per atom above the lowest state that a search of the orbitals finds, with both on a starting guess that a learned potential had relaxed and DFT hadn't."]}}